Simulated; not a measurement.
{"formula": "BeGeP2", "space_group": "I-42d", "property": "phonon spectrum", "method": {"name": "harmonic phonons by finite displacements in r²SCAN", "program": "The DFT code for the forces and phonopy 4.13 for the interpolation, with our own scripts for the force constants and sums", "known_error": "In our tests of r²SCAN on insulators without moments, the highest optical frequency at Γ, without any longitudinal shift, was typically 1.3% from the measured one (91 crystals) and the entropy at 298 K 1.2% (62), with nine in ten within about 6 and 4%, but one soft polar mode was 30% too low."}, "notes": ["The force constants are from frozen waves at 4 distinct wavevectors, on a superlattice that is at least 10 Å across.", "The LO–TO splitting is from Born charges and ε∞ found by perturbation theory with r²SCAN.", "The optical frequencies at Γ are without the shift of the longitudinal modes.", "The sums over the modes are given whether or not the crystal survives to each temperature, and leave out anharmonicity and thermal expansion.", "An instability between the calculated wavevectors could be missed, as could a weak one to a uniform strain.", "The Debye temperature is that of a Debye spectrum with the same mean frequency, and can lie far from the usual one, which rests on the sound waves.", "The dispersion's lines are in the reciprocal axes of the conventional cell, and run from Γ up to the wave that doubles the primitive cell. A point with * is interpolated, which is least sure for the lowest branches, and can make a real mode imaginary. At ζ = 0 the longitudinal modes have their shift for that direction.", "Wavevectors q are in the reciprocal axes of the conventional cell.", "The remaining notes are on the crystal's structure and ground state.", "The gap in r²SCAN is typically 20 to 30% too narrow, by our tests."], "values": {"has_imaginary_modes": false, "highest_frequency_cm-1": 616, "optical_frequencies_at_gamma_cm-1": [145, 145, 189, 212, 231, 231, 328, 334, 347, 347, 377, 383, 383, 383, 403, 529, 529, 579, 579, 589, 601], "highest_longitudinal_frequency_at_gamma_cm-1": 616, "frequencies_at_zone_boundary_cm-1": {"q = (1/2, 1/2, 0)": [105, 105, 111, 111, 146, 146, 208, 208, 274, 274, 357, 357, 378, 378, 380, 380, 396, 396, 557, 557, 559, 559, 598, 598], "q = (1/2, 0, 1/2)": [110, 125, 142, 155, 157, 167, 221, 232, 236, 277, 319, 333, 352, 371, 388, 393, 401, 402, 544, 551, 563, 570, 571, 582], "q = (0, 0, 1)": [110, 110, 123, 123, 150, 150, 193, 193, 244, 244, 371, 371, 381, 381, 383, 383, 389, 389, 549, 549, 569, 569, 603, 603]}, "dispersion_cm-1": {"(ζ, 0, 0)": {"ζ = 0": [0, 0, 0, 145, 145, 189, 212, 231, 233, 328, 334, 347, 350, 377, 383, 383, 386, 403, 529, 531, 579, 589, 592, 601], "ζ = 1/4*": [66, 80, 98, 148, 158, 173, 199, 237, 238, 318, 323, 344, 354, 370, 376, 390, 394, 405, 535, 538, 573, 575, 588, 592], "ζ = 1/2*": [113, 122, 135, 144, 167, 183, 202, 229, 246, 286, 306, 337, 351, 374, 388, 394, 400, 402, 544, 550, 561, 567, 579, 580], "ζ = 3/4*": [120, 122, 130, 142, 147, 167, 199, 207, 251, 254, 332, 356, 363, 380, 391, 393, 395, 398, 550, 556, 561, 570, 588, 590], "ζ = 1": [110, 110, 123, 123, 150, 150, 193, 193, 244, 244, 371, 371, 381, 381, 383, 383, 389, 389, 549, 549, 569, 569, 603, 603]}, "(ζ, ζ, 0)": {"ζ = 0": [0, 0, 0, 145, 145, 189, 212, 231, 233, 328, 334, 347, 350, 377, 383, 383, 386, 403, 529, 531, 579, 589, 592, 601], "ζ = 1/8*": [43, 51, 79, 144, 155, 178, 201, 235, 237, 323, 329, 346, 356, 373, 374, 385, 393, 406, 533, 534, 576, 583, 588, 597], "ζ = 1/4*": [79, 100, 130, 140, 151, 161, 187, 234, 242, 312, 334, 341, 366, 369, 370, 386, 399, 405, 539, 542, 568, 580, 581, 591], "ζ = 3/8*": [102, 111, 127, 131, 139, 148, 186, 231, 248, 296, 349, 350, 369, 375, 377, 389, 396, 400, 548, 550, 566, 569, 589, 595], "ζ = 1/2": [105, 105, 111, 111, 146, 146, 208, 208, 274, 274, 357, 357, 378, 378, 380, 380, 396, 396, 557, 557, 559, 559, 598, 598]}, "(0, 0, ζ)": {"ζ = 0": [0, 0, 0, 145, 145, 189, 219, 231, 231, 328, 334, 347, 347, 377, 383, 383, 383, 408, 529, 529, 579, 579, 589, 616], "ζ = 1/4*": [34, 34, 55, 143, 143, 183, 216, 225, 225, 325, 340, 352, 352, 368, 383, 383, 392, 406, 532, 532, 578, 578, 590, 615], "ζ = 1/2*": [67, 67, 105, 138, 138, 170, 210, 213, 213, 308, 353, 360, 360, 367, 383, 383, 397, 402, 539, 539, 575, 575, 593, 613], "ζ = 3/4*": [95, 95, 130, 130, 138, 158, 199, 199, 216, 279, 368, 368, 369, 375, 383, 383, 395, 395, 546, 546, 571, 571, 598, 609], "ζ = 1": [110, 110, 123, 123, 150, 150, 193, 193, 244, 244, 371, 371, 381, 381, 383, 383, 389, 389, 549, 549, 569, 569, 603, 603]}}, "density_of_states": {"bin_width_cm-1": 40, "percent_of_modes": [0, 1, 8, 12, 6, 8, 3, 4, 9, 21, 3, 0, 0, 8, 16, 0]}, "mean_frequency_cm-1": 339, "mean_frequency_by_element_cm-1": {"Be": 512, "Ge": 205, "P": 319}, "debye_temperature_of_the_mean_frequency_K": 650, "widest_gap_cm-1": 121, "branch_groups": [{"branches": 18, "range_cm-1": [0, 408], "kinetic_energy_percent": {"P": 61, "Ge": 33}}, {"branches": 6, "range_cm-1": [529, 616], "kinetic_energy_percent": {"Be": 83, "P": 17}}], "zero_point_energy_meV_per_atom": 63.0, "vibrational_free_energy_meV_per_atom": {"50 K": 63, "100 K": 62, "200 K": 53, "298 K": 37, "600 K": -49, "1000 K": -220}, "vibrational_entropy_J_per_K_mol_atoms": {"50 K": 0.9, "100 K": 4.3, "200 K": 12.2, "298 K": 19.3, "600 K": 34.5, "1000 K": 46.8}, "isochoric_heat_capacity_J_per_K_mol_atoms": {"50 K": 2.5, "100 K": 7.6, "200 K": 15.6, "298 K": 19.6, "600 K": 23.4, "1000 K": 24.3}, "isochoric_specific_heat_at_298_K_J_per_g_K": 0.546, "mean_on_site_force_constant_N_per_m": {"Be": 148, "Ge": 233, "P": 212}, "rms_displacement_along_one_axis_at_298_K_Å": {"Be": 0.086, "Ge": 0.073, "P": 0.074}, "rms_displacement_along_one_axis_at_0_K_Å": {"Be": 0.065, "Ge": 0.038, "P": 0.046}, "rms_displacement_by_axis_at_298_K_Å": {"Be": {"c": 0.087, "perpendicular to c": 0.086}, "Ge": {"c": 0.073, "perpendicular to c": 0.073}, "P": {"c": 0.074, "perpendicular to c": 0.074}}}, "structure": {"cell": {"a": 5.185, "c": 10.399}, "sites": [["Be", "4a", 0, 0, 0], ["Ge", "4b", 0, 0, 0.5], ["P", "8d", 0.2245, 0.25, 0.125]], "relaxed_in": "r²SCAN", "starting_structure": "a calculated one from the Materials Project"}, "ground_state": {"method": "r²SCAN", "program": "dft", "energy_above_hull_meV_per_atom": 0, "magnetic_order": "none"}, "notes_on_the_results": {"notes": ["The zone's boundary is listed only where a wave doubles the cell. The softest mode there has 67% of its kinetic energy on Ge and 31% on P. Ge moves furthest."]}, "run_times": {"this_property": ["r²SCAN single point, 9 runs (8 atoms, 6×6×6 k-mesh): 10 to 18 s each on 4 vCPUs (AMD EPYC), summing to 2.4 min.", "r²SCAN single point, 23 runs (16 atoms, 108 k-points): 9 to 15 s each on 16 vCPUs (AMD EPYC), summing to 4.4 min.", "r²SCAN DFPT permittivity and Born charges with their ground state (8 atoms, 147 k-points, further k-points of its own for the field's response): 22 s on 4 vCPUs (Intel Xeon 6975P-C).", "phonopy, phonon spectrum and thermal properties from given force constants (8 atoms): 3 s on 4 vCPUs (AMD EPYC).", "phonopy, phonon density of states from given force constants (8 atoms): 2 s on 4 vCPUs (AMD EPYC).", "phonopy, phonon dispersion from given force constants (8 atoms): 2 s on 4 vCPUs (AMD EPYC).", "Together these used 82 vCPU-minutes."]}}